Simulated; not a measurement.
{"formula": "BeSiAsP", "space_group": "Cc", "property": "point defect", "of": {"defect": "As vacancy"}, "method": {"name": "HSE06 supercell at one k-point, with the atoms held where r²SCAN left them after a search in PBEsol, and corrected for its size", "program": "VASP 6.6.1, with our DFT code for the band gap and the permittivities, and pydefect 0.10.1 for the correction", "known_error": "Seven anion vacancies' levels were 0.5 eV from measured ones on average."}, "notes": ["Charges from +3 to −1 were calculated, in a supercell of 48 atoms whose images lie 9.8 Å apart. There, at one mean-value k-point, away from Γ, VASP relaxed twelve defect structures with PBEsol, and then, with r²SCAN, the best at each charge that the defect held. A relaxation stops, often at its first step in the second functional, once it is predicted to gain under 4 meV more in the first or 8 meV in the second, and that gain is counted. One that runs out of steps may have up to 50 meV left. The size correction (after Kumagai and Oba) uses a static permittivity of 10.1 to 10.5 by axis.", "The remaining notes are on the crystal's structure and ground state.", "The gap in r²SCAN is typically 20 to 30% too narrow, by our tests."], "structure": {"cell": {"a": 7.39, "b": 7.39, "c": 6.372, "beta": 125.22}, "sites": [["Be", "4a", 0, 0.133, 0], ["Si", "4a", 0.0134, 0.3807, 0.4999], ["As", "4a", 0.1241, 0.1164, 0.7501], ["P", "4a", 0.1392, 0.3685, 0.2499]], "relaxed_in": "r²SCAN", "starting_structure": "a calculated one from the Open Quantum Materials Database"}, "values": {"host_band_gap_eV": 1.71, "stable_charges": [1, 0, -1], "transition_levels": [{"charges": "+1/0", "above_valence_band_eV": 0.86, "below_conduction_band_eV": 0.85}, {"charges": "0/-1", "above_valence_band_eV": 1.48, "below_conduction_band_eV": 0.23}]}, "ground_state": {"method": "r²SCAN", "program": "our DFT code", "energy_above_hull_meV_per_atom": 4, "magnetic_order": "none"}, "notes_on_the_results": {"notes": ["VASP then ran HSE06 on three of the defect's structures and on the perfect cell, with the atoms held. Those are the states that were stable in r²SCAN or might become so, and the hybrid hasn't tested any other charge. The valence-band top is the perfect cell's highest level, moved by r²SCAN's step from its k-point to the true top, and the gap of 1.7 eV is HSE06's by our DFT code.", "As the Fermi level rises through the gap, the defect's charge goes from +1 to 0, then −1. (+1/0) lies 0.86 eV above the valence-band top and 0.85 eV below the conduction-band bottom. (0/−1) lies 1.48 eV above the valence-band top and 0.23 eV below the conduction-band bottom.", "Counting from the valence-band top, the study from r²SCAN's energies, in the same gap, has (+1/0) at 0.82 eV; (0/−1) at 1.51 eV.", "At a charge of +1, its 2 nearest Be (at first 2.25 Å away) move about 0.35 Å outwards, and its 2 nearest Si (at first 2.35 Å away) move about 0.2 Å inwards. At a charge of 0, with one unpaired electron and 57% of the atoms' spin on two Si, its 2 nearest Be (at first 2.25 Å away) move about 0.3 Å outwards, and its 2 nearest Si (at first 2.35 Å away) move about 0.2 Å inwards. At a charge of −1, its 2 nearest Be (at first 2.25 Å away) move about 0.15 Å outwards, and its 2 nearest Si (at first 2.35 Å away) move about 0.3 Å inwards."]}, "run_times": {"this_property": ["Our DFT code, r²SCAN single point (8 atoms, 75 k-points): 9 s on 4 vCPUs (AMD EPYC).", "Our DFT code, HSE06 single point with band energies, 2 runs (8 atoms, 5×5×5 k-mesh): 47 s (bands at 1 k-point) and 58 s (bands at 2 k-points) on 16 vCPUs (AMD EPYC).", "Our DFT code, r²SCAN single point with band energies (8 atoms, 128 k-points, bands at 4 k-points): 12 s on 4 vCPUs (AMD EPYC).", "Our DFT code, r²SCAN DFPT Γ-point phonons, permittivity and Born charges with their ground state (8 atoms, 147 k-points, 686-point k-mesh for the density and further k-points of its own for the field's response): 75 s on 16 vCPUs (AMD EPYC).", "pydefect, finite-size charge corrections, 13 runs: 2 to 3 s each on 4 vCPUs, summing to 28 s.", "Its runs, timed or not, include those on the perfect crystal, and the semilocal search for the defect's structures."]}}